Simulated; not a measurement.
{"formula": "Nb2SiTe4", "space_group": "P2_1/c", "property": "refractive index and optical absorption", "method": {"name": "r²SCAN+rVV10 by independent particles, moved to HSE06's gap, without excitons, local fields, phonons or spin–orbit coupling", "program": "dft", "known_error": "In our tests on 54 crystals with direct gaps over 1.2 eV, it missed the refractive index measured below the gap by 3% on average, while Abbe numbers were about a quarter too high, and absorption near the edge was often only half the measured."}, "notes": ["Local fields would lower the index and the absorption most for light polarised perpendicular to its layers. In our tests on four layered semiconductors, that index less the one within the layers was 0.2 to 0.6 too high, so a large birefringence may be half the real one, and a small one many times too small or of the wrong sign. If p, d or f levels of Te form a band edge, spin–orbit coupling mixes them, which can brighten a weak or forbidden transition, though not one that parity forbids, and can shrink the spread between polarisations.", "Coordinates of k are in the reciprocal axes of the conventional cell."], "caution": "The crystal's structure or ground state is in some doubt; see the notes after the results.", "structure": {"cell": {"a": 6.36, "b": 7.924, "c": 15.003, "beta": 106.88}, "sites": [["Nb", "4e", 0.1466, 0.0367, 0.2497], ["Nb", "4e", 0.3536, 0.7124, 0.2501], ["Si", "4e", 0.2499, 0.1255, 0.7503], ["Te", "4e", 0.0631, 0.2347, 0.881], ["Te", "4e", 0.1156, 0.733, 0.8808], ["Te", "4e", 0.3845, 0.5176, 0.6188], ["Te", "4e", 0.4362, 0.017, 0.6193]], "relaxed_in": "r²SCAN+rVV10", "starting_structure": "a calculated one from the Materials Project"}, "values": {"refractive_index_at_long_wavelengths": 4.1, "electronic_permittivity": 16.8, "refractive_index_at_589_nm": 4.31, "refractive_index_at_589_nm_by_polarisation": {"at 3° from c": 3.8, "nearly perpendicular to the bc plane": 4.57, "along b": 4.59}, "birefringence_at_long_wavelengths": 1.084, "birefringence_at_589_nm": 0.798, "abbe_number": null, "onset_of_direct_absorption_at_1_per_μm_eV": 0.64, "onset_above_band_gap_eV": 0.26, "onset_of_direct_absorption_at_10_per_μm_eV": 1.19, "direct_absorption_at_589_nm_per_μm": 27, "efficiency_of_an_ideal_solar_cell_0.5_μm_thick_by_direct_absorption_percent": 7.6}, "ground_state": {"method": "r²SCAN+rVV10", "program": "dft", "energy_above_hull_meV_per_atom": 0, "magnetic_order": "none"}, "notes_on_the_results": {"notes": ["Every transition is moved up by 0.17 eV, which makes the least direct gap 0.59 eV, as in HSE06. The band gap in HSE06 is 0.38 eV, and without phonons nothing is absorbed between the two.", "The transition across r²SCAN+rVV10's least direct gap, at a point near k = (0, 0.16, 0), is forbidden or nearly so: its Kane energy 2|p|²/m is under 0.01 eV. The first transition at that point whose mean Kane energy is 1 eV or more lies 1.58 eV higher.", "Some polarisation reaches 1 per μm at 0.61 eV, and at 0.73 eV all of them do, a spread of 0.12 eV. The first polarisation lies along b and the last at 5° from c, 90° apart.", "Up to 8 eV, the mean ε₂, smoothed, has peaks of 6.0 at 0.9 eV, 7.0 at 1.3 eV and 16 at 3.9 eV.", "Light of 589 nm lies above the direct gap, so the index there is the real part of a complex one, which we haven't tested and which can change fast with the wavelength. The mean index doesn't rise from 656 nm to 486, where it is 4.50 and 4.00, so it has no Abbe number.", "Sunlight (AM1.5G) offers 67.2 mA/cm² above the band gap of 0.38 eV, of which a film 500 nm thick on a mirror, with no reflection at its front, absorbs 61.3 by direct transitions. With only the radiative loss of a perfect absorber with that gap, a film's efficiency would be 7.6%.", "The onsets share the error of HSE06's gap. In our tests on 27 semiconductors to which it gave under 1 eV, HSE06 missed the measured gap by 0.2 eV on average.", "The remaining notes are on the crystal's structure and ground state.", "The ground state's band edges weren't searched for again with spin–orbit coupling, so its gap with that may be too wide.", "In r²SCAN+rVV10, a gap as narrow as this crystal's is often half the real one, or less."]}, "run_times": {"this_property": ["HSE06 single point with band energies, 3 runs (28 atoms, 16 k-points): from 61 s (bands at 5 k-points) to 2.6 min (bands at 9 k-points) on 32 vCPUs, summing to 4.9 min.", "HSE06 single point (28 atoms, 16 k-points): 3.9 min on 32 vCPUs (AMD EPYC).", "r²SCAN+rVV10 single point with independent-particle optics, 2 runs (28 atoms, 48 k-points): 63 s (1 k-point for the optics, 75 empty bands) and 40 min (171 empty bands) on 16 vCPUs (AMD EPYC).", "Together these used 16 vCPU-hours."]}}